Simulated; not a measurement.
{"formula": "YFeRuP2", "space_group": "I-4m2", "property": "electric field gradients and quadrupole couplings", "method": {"name": "r²SCAN", "program": "dft", "known_error": "In our tests on 74 crystals, 83 quadrupole couplings of various elements lay typically 10% from the measured ones, and within 25% four times in five, though small ones can be far off."}, "notes": ["The gradients are for atoms at rest. Vzz is the tensor's principal value of largest size. A coupling is the size of eQVzz/h, for the isotope's tabulated quadrupole moment Q (Stone, IAEA, INDC(NDS)-0833, 2021).", "The remaining notes are on the crystal's structure and ground state.", "r²SCAN puts the magnetic metals Cr, Fe and Co too low in energy beside many of their compounds, so one that has been made can seem unstable, most of all where that element is among its competing phases."], "caution": "Some of these results are doubtful; see the notes after them.", "structure": {"cell": {"a": 3.92, "c": 9.57}, "sites": [["Y", "2a", 0, 0, 0], ["Fe", "2c", 0, 0.5, 0.25], ["Ru", "2d", 0, 0.5, 0.75], ["P", "4e", 0, 0, 0.3707]], "relaxed_in": "r²SCAN", "starting_structure": "a calculated one from the Alexandria database"}, "values": {"sites": {"Y": {"Vzz_1e21_V_per_m2": -3.5, "asymmetry": 0.0}, "Fe": {"Vzz_1e21_V_per_m2": -1.87, "asymmetry": 0.0}, "Ru": {"Vzz_1e21_V_per_m2": 1.17, "asymmetry": 0.0, "Vzz_axis": "along c", "isotope": "101Ru", "quadrupole_coupling_size_MHz": 13.0, "highest_NQR_line_MHz": 3.9}, "P": {"Vzz_1e21_V_per_m2": 4.71, "asymmetry": 0.12}}}, "ground_state": {"method": "r²SCAN", "program": "dft", "energy_above_hull_meV_per_atom": 67, "magnetic_order": "none"}, "notes_on_the_results": {"notes": ["By Löwdin's projections, Ru's d orbitals hold 7.58 electrons, and dxy + dx²−y² − (dxz + dyz)/2 − dz² is −0.12, with z along the axis of Vzz. These counts move charge from anions to cations, so they compare only between sites with like neighbours, and to about 0.03 electron. A positive imbalance makes Vzz more positive, but uneven p orbitals, which aren't counted, often outweigh it.", "At Y, Fe and P, a coarser mesh of k-points may change the gradient by up to a quarter, or by 0.04 × 10²¹ V/m² where it is small."]}, "run_times": {"this_property": ["r²SCAN single point with electric field gradients, 2 runs (5 atoms): 21 s (3,087 k-points) and 33 s (5,400 k-points) on 4 vCPUs (AMD EPYC).", "r²SCAN single point (5 atoms, 1,200 k-points): 14 s on 4 vCPUs (AMD EPYC).", "Together these used 4.5 vCPU-minutes."]}}